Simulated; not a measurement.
{"material": "amorphous Tm₂O₃ on GaN", "family": "amorphous insulators on GaN and silicon carbide", "design": {"channel": "GaN", "host": "Tm", "guest": null, "share": 0.5, "nitrogen": 0}, "what": "one cell of amorphous Tm₂O₃", "formula": "Tm40O60", "method": "Quenched from the melt with the learned potential PET-MAD, which also gave the vibrations, and relaxed with its cell in r²SCAN (our DFT code). The gap with vibrations is from one snapshot, so its difference from the gap at rest is noisy. A gap is at Γ. It passes over one filled level for every 20 anions, and up to as many empty ones that are spread over fewer than ten atoms. The optical permittivity is from r²SCAN in VASP.", "check_against_measurements": {"summary": "Barriers for holes were compared with 18 photoemission values from three groups, mostly of simple oxides on GaN. A change of insulator within one group's values was 0.63 eV off, against 1.03 eV for predicting no change, but among the metal oxides alone it was hardly better than predicting no change. Barriers for electrons failed the same check (1.6 eV off, no better than no change), and oxynitrides, the interface's own dipole and the other properties are unchecked.", "properties": {"barrier for holes": {"bar": "missed, with an error in a change of 0.63 eV, where 0.5 was allowed and predicting no change gives 1.03", "least_change_taken_as_resolved": "0.65 eV"}}, "failed": {"barrier for electrons": "an error in a change of 1.63 eV, against a bar of 0.50 and 1.60 for predicting no change"}}, "known_limit": "Against 12 measured cases on GaN and SiC, ten of this method's conduction edges were within about 0.8 eV, as often high as low. MgO's was about 3 eV too low, and that of an oxide of Al and Ti 1.5 eV too high. So a change in the barrier for electrons between insulators was no better than predicting none. Where our DFT code holds a lanthanide's 4f shell in the core, it uses pslibrary's PAW files with an added f projector. That projector was set by agreement with VASP, so a repeat in VASP isn't wholly independent.", "caveats": ["The learned potential treated Tm as Lu. DFT has Tm with its 4f shell in the core, so the edges leave out any 4f levels.", "By our own rule, a cell is partly crystallised if its cations' strongest Bragg peak is over half a perfect crystal's. Glassy ones have 0.15 to 0.4 of it, and some lie between.", "The hybrid's gaps of these glasses can miss those of real films by about 2 eV either way. Silica's is 9.9 eV against a measured 8.9 (Afanas'ev and Stesmans, 2000), and MgO's barriers on GaN are 2.3 eV for holes and 0.1 for electrons, against a measured 1.2 and 2.8 (Supardan and colleagues, 2019)."], "quench_ps": 13.8, "partly_crystallised": false, "density_g_cm3": 8.693, "optical_permittivity_zz": 3.672, "gap_ev": {"r2scan": 3.585, "hse06": 4.567, "dielectric_dependent_pbe0": 5.5, "dielectric_dependent_pbe0_with_vibrations": 5.276}, "cations": {"Tm": {"anions_around": 6.0, "median_bond_angstrom": 2.227}}, "largest_force_left_ev_angstrom": 0.009, "structure_from_learned_potential": {"lattice_angstrom": [[11.379, 0.0, 0.0], [0.0, 11.379, 0.0], [0.0, 0.0, 11.379]], "sites_fractional": [["Tm", 0.8241, 0.2362, 0.1222], ["Tm", 0.3267, 0.1425, 0.2481], ["Tm", 0.8941, 0.4263, 0.8702], ["Tm", 0.4359, 0.5303, 0.583], ["Tm", 0.6599, 0.558, 0.8479], ["O", 0.0377, 0.2543, 0.5564], ["O", 0.3664, 0.5208, 0.4126], ["Tm", 0.6339, 0.2199, 0.8573], ["O", 0.3031, 0.5766, 0.8757], ["O", 0.8754, 0.064, 0.1677], ["O", 0.4266, 0.8182, 0.4154], ["O", 0.9522, 0.8846, 0.3311], ["O", 0.0251, 0.752, 0.6637], ["Tm", 0.0409, 0.8409, 0.493], ["O", 0.3527, 0.6688, 0.2297], ["O", 0.9891, 0.6571, 0.4389], ["O", 0.6637, 0.0718, 0.265], ["O", 0.8647, 0.6545, 0.1785], ["Tm", 0.3459, 0.8382, 0.5823], ["O", 0.4754, 0.277, 0.9463], ["Tm", 0.1512, 0.3321, 0.6821], ["O", 0.9792, 0.006, 0.5789], ["Tm", 0.9675, 0.6707, 0.9874], ["O", 0.1045, 0.5099, 0.6121], ["Tm", 0.9396, 0.3058, 0.4112], ["O", 0.4773, 0.0029, 0.9369], ["Tm", 0.3788, 0.4121, 0.8478], ["Tm", 0.7871, 0.5034, 0.2717], ["O", 0.0057, 0.8409, 0.9217], ["O", 0.143, 0.4694, 0.3138], ["O", 0.7027, 0.3838, 0.9288], ["O", 0.2461, 0.1677, 0.6465], ["O", 0.2881, 0.2388, 0.4085], ["Tm", 0.0818, 0.9302, 0.7401], ["O", 0.9848, 0.2937, 0.7766], ["Tm", 0.5084, 0.6539, 0.3263], ["Tm", 0.2928, 0.6224, 0.0627], ["Tm", 0.188, 0.5867, 0.4521], ["O", 0.2, 0.0396, 0.8571], ["O", 0.1795, 0.7615, 0.3848], ["Tm", 0.3177, 0.397, 0.2822], ["O", 0.7179, 0.1302, 0.9993], ["O", 0.9574, 0.0615, 0.8233], ["O", 0.8323, 0.4664, 0.4578], ["O", 0.3307, 0.8086, 0.0346], ["Tm", 0.6834, 0.4524, 0.569], ["Tm", 0.438, 0.8255, 0.8771], ["Tm", 0.1759, 0.6436, 0.7547], ["O", 0.5626, 0.691, 0.937], ["O", 0.6971, 0.3334, 0.2203], ["Tm", 0.6124, 0.2303, 0.3625], ["O", 0.7969, 0.5118, 0.7137], ["O", 0.0248, 0.561, 0.8488], ["Tm", 0.0803, 0.1858, 0.9151], ["O", 0.6011, 0.8025, 0.2332], ["O", 0.7274, 0.1383, 0.7161], ["O", 0.7333, 0.8808, 0.0272], ["O", 0.3014, 0.6597, 0.6073], ["O", 0.4933, 0.1682, 0.7219], ["Tm", 0.6877, 0.7108, 0.091], ["Tm", 0.3604, 0.1323, 0.8459], ["Tm", 0.5592, 0.9405, 0.3595], ["O", 0.1035, 0.5921, 0.0968], ["O", 0.2403, 0.8161, 0.8029], ["O", 0.5412, 0.4735, 0.734], ["O", 0.0018, 0.1374, 0.3566], ["Tm", 0.3025, 0.8457, 0.2556], ["Tm", 0.1758, 0.9004, 0.9842], ["Tm", 0.025, 0.7154, 0.2596], ["Tm", 0.598, 0.9991, 0.0896], ["O", 0.0668, 0.05, 0.0441], ["O", 0.4352, 0.992, 0.2111], ["O", 0.9211, 0.3744, 0.2348], ["O", 0.3776, 0.4604, 0.1017], ["O", 0.4677, 0.2756, 0.24], ["O", 0.2333, 0.2899, 0.8616], ["O", 0.6178, 0.5543, 0.196], ["O", 0.8039, 0.5989, 0.9581], ["O", 0.7877, 0.2065, 0.4538], ["Tm", 0.8272, 0.0327, 0.3698], ["Tm", 0.8797, 0.988, 0.9853], ["Tm", 0.5462, 0.3819, 0.1042], ["Tm", 0.9393, 0.5894, 0.6037], ["O", 0.4845, 0.8891, 0.6963], ["O", 0.1905, 0.9343, 0.5742], ["O", 0.1259, 0.8423, 0.1597], ["O", 0.505, 0.0961, 0.4743], ["O", 0.5465, 0.3477, 0.501], ["O", 0.2132, 0.0142, 0.3242], ["Tm", 0.0516, 0.0132, 0.2246], ["Tm", 0.601, 0.0276, 0.6279], ["O", 0.7012, 0.9503, 0.4857], ["Tm", 0.1504, 0.1097, 0.4888], ["Tm", 0.4031, 0.2364, 0.5651], ["Tm", 0.0809, 0.403, 0.1461], ["Tm", 0.9038, 0.1529, 0.6664], ["O", 0.2092, 0.2689, 0.1669], ["O", 0.965, 0.3133, 0.0132], ["O", 0.3304, 0.3956, 0.6615], ["O", 0.595, 0.5939, 0.4946]]}, "structure_after_r2scan": {"lattice_angstrom": [[11.36, -0.031, 0.166], [-0.031, 11.374, 0.021], [0.166, 0.021, 11.412]], "sites_fractional": [["Tm", 0.8144, 0.2527, 0.1228], ["Tm", 0.3229, 0.1381, 0.2451], ["Tm", 0.9024, 0.4289, 0.8753], ["Tm", 0.4715, 0.5171, 0.5609], ["Tm", 0.6663, 0.5504, 0.8427], ["O", 0.0399, 0.2571, 0.5621], ["O", 0.3748, 0.5093, 0.4049], ["Tm", 0.6348, 0.2241, 0.8645], ["O", 0.3052, 0.5765, 0.874], ["O", 0.8762, 0.0847, 0.1721], ["O", 0.4218, 0.8117, 0.4125], ["O", 0.9454, 0.8974, 0.3336], ["O", 0.0301, 0.7493, 0.6665], ["Tm", 0.0286, 0.8425, 0.4987], ["O", 0.3244, 0.6605, 0.2395], ["O", 0.9529, 0.6718, 0.4404], ["O", 0.6583, 0.0728, 0.2637], ["O", 0.851, 0.6563, 0.1813], ["Tm", 0.3465, 0.8361, 0.5887], ["O", 0.4739, 0.2812, 0.9441], ["Tm", 0.1565, 0.3375, 0.6801], ["O", 0.9813, 0.0081, 0.5912], ["Tm", 0.9702, 0.6725, 0.9903], ["O", 0.1075, 0.5147, 0.6047], ["Tm", 0.9634, 0.3241, 0.4075], ["O", 0.4804, 0.0023, 0.937], ["Tm", 0.3846, 0.4152, 0.836], ["Tm", 0.7596, 0.5148, 0.3012], ["O", 0.0129, 0.8414, 0.9205], ["O", 0.1292, 0.4475, 0.3341], ["O", 0.7026, 0.3829, 0.9454], ["O", 0.2428, 0.1672, 0.6477], ["O", 0.2902, 0.2322, 0.408], ["Tm", 0.0865, 0.9291, 0.7425], ["O", 0.998, 0.2956, 0.7852], ["Tm", 0.4986, 0.6522, 0.3078], ["Tm", 0.2859, 0.6187, 0.0637], ["Tm", 0.2061, 0.5885, 0.4479], ["O", 0.2044, 0.0391, 0.8605], ["O", 0.1625, 0.7588, 0.3887], ["Tm", 0.3095, 0.3887, 0.2818], ["O", 0.7209, 0.1285, 0.9977], ["O", 0.9592, 0.066, 0.8309], ["O", 0.8428, 0.4548, 0.4796], ["O", 0.3308, 0.8025, 0.0318], ["Tm", 0.7138, 0.3638, 0.5896], ["Tm", 0.441, 0.8238, 0.8729], ["Tm", 0.1824, 0.6415, 0.7467], ["O", 0.5688, 0.6912, 0.9232], ["O", 0.6838, 0.3453, 0.226], ["Tm", 0.6022, 0.2312, 0.355], ["O", 0.8052, 0.4877, 0.7187], ["O", 0.0359, 0.5599, 0.8562], ["Tm", 0.0876, 0.1897, 0.9216], ["O", 0.5915, 0.808, 0.2171], ["O", 0.733, 0.1987, 0.6984], ["O", 0.7395, 0.8819, 0.0262], ["O", 0.3193, 0.6507, 0.5988], ["O", 0.4975, 0.1692, 0.7205], ["Tm", 0.6899, 0.7079, 0.0819], ["Tm", 0.3643, 0.1332, 0.8478], ["Tm", 0.5576, 0.9354, 0.3602], ["O", 0.097, 0.5915, 0.1066], ["O", 0.2531, 0.8156, 0.7883], ["O", 0.5558, 0.4572, 0.728], ["O", 0.0006, 0.1426, 0.367], ["Tm", 0.2912, 0.8436, 0.2617], ["Tm", 0.1767, 0.9003, 0.9877], ["Tm", 0.0055, 0.7239, 0.2659], ["Tm", 0.5957, 0.9907, 0.092], ["O", 0.0686, 0.0484, 0.0456], ["O", 0.4307, 0.9883, 0.2139], ["O", 0.9069, 0.386, 0.2384], ["O", 0.37, 0.4593, 0.1073], ["O", 0.4607, 0.2726, 0.2339], ["O", 0.2406, 0.2908, 0.8577], ["O", 0.6074, 0.5586, 0.1779], ["O", 0.8088, 0.601, 0.9493], ["O", 0.7769, 0.2248, 0.4502], ["Tm", 0.8242, 0.0494, 0.3689], ["Tm", 0.8816, 0.9969, 0.994], ["Tm", 0.5425, 0.388, 0.1024], ["Tm", 0.9339, 0.5827, 0.5998], ["O", 0.4912, 0.8949, 0.6914], ["O", 0.19, 0.9309, 0.5719], ["O", 0.1199, 0.8459, 0.1635], ["O", 0.502, 0.0894, 0.4776], ["O", 0.5502, 0.3429, 0.5043], ["O", 0.2082, 0.0123, 0.3277], ["Tm", 0.0503, 0.0234, 0.2277], ["Tm", 0.6029, 0.0344, 0.6241], ["O", 0.701, 0.9551, 0.4841], ["Tm", 0.1487, 0.106, 0.4924], ["Tm", 0.3996, 0.2321, 0.5652], ["Tm", 0.0717, 0.4054, 0.1522], ["Tm", 0.9163, 0.1604, 0.6768], ["O", 0.1965, 0.261, 0.1678], ["O", 0.9665, 0.3157, 0.0188], ["O", 0.3392, 0.3987, 0.6524], ["O", 0.6159, 0.5759, 0.4342]]}, "run_times": ["r²SCAN and HSE06 on the channel's crystal in our DFT code (4 atoms): 11 s on 16 vCPUs (Intel Xeon).", "melt, quench and vibrations of the glass with PET-MAD, 6 runs (100 atoms): 1,040 to 2,305 s each on 4 vCPUs (AMD EPYC, Intel Xeon).", "r²SCAN relaxation of the glass in our DFT code, 6 runs (100 atoms): 101 to 878 s each on 16 vCPUs (AMD EPYC, Intel Xeon).", "levels of the glass in our DFT code, once with HSE06 and twice with dielectric-dependent PBE0, 6 runs (100 atoms): 205 to 472 s each on 16 vCPUs (AMD EPYC, Intel Xeon).", "melt and quench of the insulator on the channel with PET-MAD, 10 runs (282 atoms): 677 to 1,463 s each on 16 vCPUs (AMD EPYC, Intel Xeon).", "r²SCAN relaxation of the stack in our DFT code, 10 runs (372 atoms): 335 to 984 s each on 16 vCPUs (AMD EPYC, Intel Xeon)."]}